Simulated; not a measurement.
{"series": "Core levels after adsorption of the compounds MMe3 on amorphous Al₂O₃ with 7.2 OH per nm²", "what_changes": "the central atom M", "about": "These values are gathered from the members' own records, and the series may have further members that aren't given here. A pair of members is compared in the methods that have both. The methods disagree on it if two put it in opposite orders, each by more than any stated margin, and it's otherwise too close to tell if one is within that margin. Signs are counted likewise. A percentage is null where the mean size is within the margin. Agreement between methods doesn't show that they're right.", "quantities": [{"quantity": "shift of the named atom's line from the free molecule's, in eV", "methods_and_checks": ["Plane-wave PAW DFT in VASP 6.6.1, as the difference of total energies with and without a core hole, corrected on a surface for the hole's periodic images. Each functional takes the same structure, which r²SCAN+rVV10 in our DFT code relaxed, mostly from a learned potential's proposal. Each element's binding energies are tied to one measured line, so the functionals' agreement on their size shows little, and it's their changes between members that test them. The runs have a frozen core, and on our test molecules r²SCAN's 2p shifts of Al, Si, P and S were on average 6 to 7% larger than all-electron PySCF's, by up to 0.6 eV, and some metals' were off by as large a share or more. A small shift whose initial- and final-state parts nearly cancel can be off by a larger one. A member with unlike atoms of an element gives the sort that its note names. Unless the quantity names an element, that atom can be of another element from one member to the next, as the one that binds comes first. Outside metals each face has its own zero, its vacuum level, so a change of binding energy between faces includes that of their potentials, and spectra wouldn't show it as it stands. Members can differ in their site and coverage, and their own records have the known errors."], "members": [{"member": "BMe3", "note": "1s of B in BMe3, bonded to 3 C, and to O of the surface; counted from free BMe3's B bonded to 3 C; its sort is unchecked against measurements", "r²SCAN": -2.09, "HSE06": -2.16, "PBEsol": -2.12}, {"member": "AlMe3", "note": "2p3/2 of Al in AlMe3, bonded to 3 C, and to O of the surface; counted from free AlMe3's Al bonded to 3 C; its sort is unchecked against measurements", "r²SCAN": -2.34, "HSE06": -2.38, "PBEsol": -2.41}, {"member": "GaMe3", "note": "2p3/2 of Ga in GaMe3, bonded to 3 C, and to O of the surface; counted from free GaMe3's Ga bonded to 3 C; its sort is unchecked against measurements", "r²SCAN": -2.2, "HSE06": -2.21, "PBEsol": -2.25}, {"member": "InMe3", "note": "3d5/2 of In in InMe3, bonded to 3 C, and to O of the surface; counted from free InMe3's In bonded to 3 C; its sort is unchecked against measurements", "r²SCAN": -1.99, "HSE06": -2.0, "PBEsol": -2.04}], "agreement": {"margin": 0.1, "all methods": {"on_each_member's_sign": {"agree": 4, "disagree": 0}, "on_each_pair's_order": {"agree": 4, "disagree": 0, "too_close_to_tell": 2}}, "HSE06 against r²SCAN": {"on_each_member's_sign": {"agree": 4, "disagree": 0}, "on_each_pair's_order": {"agree": 4, "disagree": 0, "too_close_to_tell": 2}, "mean_difference": -0.0325, "mean_absolute_difference_as_percent_of_the_mean_size": 1.5, "mean_absolute_difference_in_changes_between_members_as_percent_of_their_mean_size": 18.1}, "PBEsol against r²SCAN": {"on_each_member's_sign": {"agree": 4, "disagree": 0}, "on_each_pair's_order": {"agree": 5, "disagree": 0, "too_close_to_tell": 1}, "mean_difference": -0.05, "mean_absolute_difference_as_percent_of_the_mean_size": 2.3, "mean_absolute_difference_in_changes_between_members_as_percent_of_their_mean_size": 10.3}}}, {"quantity": "C 1s binding energy from the clean face's vacuum level, in eV", "methods_and_checks": ["Plane-wave PAW DFT in VASP 6.6.1, as the difference of total energies with and without a core hole, corrected on a surface for the hole's periodic images. Each functional takes the same structure, which r²SCAN+rVV10 in our DFT code relaxed, mostly from a learned potential's proposal. Each element's binding energies are tied to one measured line, so the functionals' agreement on their size shows little, and it's their changes between members that test them. The runs have a frozen core, and on our test molecules r²SCAN's 2p shifts of Al, Si, P and S were on average 6 to 7% larger than all-electron PySCF's, by up to 0.6 eV, and some metals' were off by as large a share or more. A small shift whose initial- and final-state parts nearly cancel can be off by a larger one. A member with unlike atoms of an element gives the sort that its note names. Unless the quantity names an element, that atom can be of another element from one member to the next, as the one that binds comes first. Outside metals each face has its own zero, its vacuum level, so a change of binding energy between faces includes that of their potentials, and spectra wouldn't show it as it stands. Members can differ in their site and coverage, and their own records have the known errors."], "members": [{"member": "BMe3", "note": "1s of C in BMe3, bonded to 3 H and B; the mean of 1 at 288.11 and 2 at 288.25 in r²SCAN; its sort is unchecked against measurements", "r²SCAN": 288.2, "HSE06": 288.22, "PBEsol": 288.24}, {"member": "AlMe3", "note": "1s of C in AlMe3, bonded to 3 H and Al; its sort is unchecked against measurements", "r²SCAN": 287.87, "HSE06": 287.89, "PBEsol": 287.93}, {"member": "GaMe3", "note": "1s of C in GaMe3, bonded to 3 H and Ga; its sort is unchecked against measurements", "r²SCAN": 288.17, "HSE06": 288.18, "PBEsol": 288.23}, {"member": "InMe3", "note": "1s of C in InMe3, bonded to 3 H and In; its sort is unchecked against measurements", "r²SCAN": 287.92, "HSE06": 287.94, "PBEsol": 287.97}], "agreement": {"margin": 0.1, "all methods": {"on_each_member's_sign": {"agree": 4, "disagree": 0}, "on_each_pair's_order": {"agree": 4, "disagree": 0, "too_close_to_tell": 2}}, "HSE06 against r²SCAN": {"on_each_member's_sign": {"agree": 4, "disagree": 0}, "on_each_pair's_order": {"agree": 4, "disagree": 0, "too_close_to_tell": 2}, "mean_difference": 0.0175, "mean_absolute_difference_as_percent_of_the_mean_size": 0.0, "mean_absolute_difference_in_changes_between_members_as_percent_of_their_mean_size": 2.4}, "PBEsol against r²SCAN": {"on_each_member's_sign": {"agree": 4, "disagree": 0}, "on_each_pair's_order": {"agree": 4, "disagree": 0, "too_close_to_tell": 2}, "mean_difference": 0.0525, "mean_absolute_difference_as_percent_of_the_mean_size": 0.0, "mean_absolute_difference_in_changes_between_members_as_percent_of_their_mean_size": 5.6}}}, {"quantity": "shift from the substrate's own line, of a surface atom that the species has changed, in eV", "methods_and_checks": ["Plane-wave PAW DFT in VASP 6.6.1, as the difference of total energies with and without a core hole, corrected on a surface for the hole's periodic images. Each functional takes the same structure, which r²SCAN+rVV10 in our DFT code relaxed, mostly from a learned potential's proposal. Each element's binding energies are tied to one measured line, so the functionals' agreement on their size shows little, and it's their changes between members that test them. The runs have a frozen core, and on our test molecules r²SCAN's 2p shifts of Al, Si, P and S were on average 6 to 7% larger than all-electron PySCF's, by up to 0.6 eV, and some metals' were off by as large a share or more. A small shift whose initial- and final-state parts nearly cancel can be off by a larger one. A member with unlike atoms of an element gives the sort that its note names. Unless the quantity names an element, that atom can be of another element from one member to the next, as the one that binds comes first. Outside metals each face has its own zero, its vacuum level, so a change of binding energy between faces includes that of their potentials, and spectra wouldn't show it as it stands. Members can differ in their site and coverage, and their own records have the known errors."], "members": [{"member": "BMe3", "note": "1s of surface O bonded to H and Al, and to B of the species; its sort is unchecked against measurements", "r²SCAN": 1.31, "HSE06": 1.33, "PBEsol": 1.32}, {"member": "AlMe3", "note": "1s of surface O bonded to H and Al, and to Al of the species; its sort is unchecked against measurements", "r²SCAN": 1.6, "HSE06": 1.58, "PBEsol": 1.51}, {"member": "GaMe3", "note": "1s of surface O bonded to H and Al, and to Ga of the species; its sort is unchecked against measurements", "r²SCAN": 1.01, "HSE06": 1.0, "PBEsol": 0.95}, {"member": "InMe3", "note": "1s of surface O bonded to H and Al, and to In of the species; its sort is unchecked against measurements", "r²SCAN": 0.89, "HSE06": 0.88, "PBEsol": 0.82}], "agreement": {"margin": 0.1, "all methods": {"on_each_member's_sign": {"agree": 4, "disagree": 0}, "on_each_pair's_order": {"agree": 6, "disagree": 0}}, "HSE06 against r²SCAN": {"on_each_member's_sign": {"agree": 4, "disagree": 0}, "on_each_pair's_order": {"agree": 6, "disagree": 0}, "mean_difference": -0.005, "mean_absolute_difference_as_percent_of_the_mean_size": 1.2, "mean_absolute_difference_in_changes_between_members_as_percent_of_their_mean_size": 4.9}, "PBEsol against r²SCAN": {"on_each_member's_sign": {"agree": 4, "disagree": 0}, "on_each_pair's_order": {"agree": 6, "disagree": 0}, "mean_difference": -0.0525, "mean_absolute_difference_as_percent_of_the_mean_size": 4.8, "mean_absolute_difference_in_changes_between_members_as_percent_of_their_mean_size": 12.8}}}]}